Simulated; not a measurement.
{"formula": "Sc2Pd2Ga3Al", "space_group": "Cm", "property": "optical response and colour of a metal", "method": {"name": "r²SCAN", "program": "dft", "known_error": "In our tests on 21 metals, its reflectance near 633 nm missed the measured one by 4 percentage points in the median, but by 19 to 28 in copper, TiN and AuAl₂, and in an earlier test by 38 in VN."}, "notes": ["The spectrum is that of independent particles, without local fields or spin–orbit coupling. The free electrons' damping isn't calculated, but taken as 0.1 eV. The transitions between bands are smeared by 0.1 eV, and their lifetimes, which would smooth peaks and dips, are left out.", "A reflectance is a flat surface's at normal incidence, and the colour is that of its mirror reflection in daylight. They and ε are means over polarisations. The film is free-standing and has that mean ε, and the sunlight is AM1.5G. The sphere is far smaller than the wavelength, and a value for a range is a mean over photon energy.", "The lowest plasmon is taken as the first energy at which ε₁ rises through zero with an ε₂ under 2, or under 5 if that zero is sharp. The strongest peak of energy loss can lie far higher. Over 8 eV ε₁ often grazes zero, so the plasmon can be many eV wide, and another zero could have counted. Its energy hasn't been tested against measurement."], "structure": {"cell": {"a": 9.777, "b": 4.234, "c": 6.521, "beta": 90.33}, "sites": [["Sc", "2a", 0, 0, 0], ["Sc", "2a", 0.1626, 0, 0.5065], ["Pd", "2a", 0.2834, 0, 0.0002], ["Pd", "2a", 0.8762, 0, 0.5025], ["Ga", "2a", 0.453, 0, 0.7003], ["Ga", "2a", 0.4534, 0, 0.2993], ["Ga", "2a", 0.7085, 0, 0.7992], ["Al", "2a", 0.7165, 0, 0.1985]], "relaxed_in": "r²SCAN", "starting_structure": "a calculated one from the Open Quantum Materials Database"}, "values": {"unscreened_plasma_energy_of_free_electrons_eV": 4.13, "least_unscreened_plasma_energy_over_polarisations_eV": 3.6, "polarisation_of_plasmon_and_onset": "in the direction in which the crystal conducts best", "lowest_plasmon_eV": 14.34, "interband_onset_eV": null, "reflectance_percent": {"450 nm": 49, "550 nm": 53, "633 nm": 54, "650 nm": 55}, "permittivity_at_633_nm": {"ε1": -1.3, "ε2": 20}, "interband_ε2": {"0.5 eV": 44, "0.75 eV": 27, "1 eV": 30, "1.25 eV": 31, "1.5 eV": 24, "2 eV": 19, "3 eV": 12, "5 eV": 9.0}, "plasmonic_quality_−ε1/ε2_at_633_nm": 0.07, "colour_CIELAB": {"L*": 78, "a*": 0, "b*": 3, "C*": 3}, "sunlight_absorbed_by_an_opaque_piece_percent": 43, "daylight_through_a_10_nm_film_percent": 25, "width_of_hyperbolic_range_eV": 0.0, "absorption_of_a_small_sphere_in_water_um2_per_um3": {"400 to 700 nm": 17, "700 to 1350 nm": 5.5}, "mean_interband_ε2_from_800_to_2500_nm": 30}, "ground_state": {"method": "r²SCAN", "program": "dft", "energy_above_hull_meV_per_atom": 44, "magnetic_order": "none"}, "notes_on_the_results": {"notes": ["The free electrons' plasma energy is 4.13 eV (4.7 along b, 4.1 at 8° from a and 3.6 nearly perpendicular to the ab plane). The plasmon is given for light polarised in the direction in which the crystal conducts best. That polarisation's ε₁ first rises through zero at 1.51 eV, but with an ε₂ of 16 that is too damped to count as a plasmon. The lowest zero that is sharp, or has little loss, is the plasmon at 14.34 eV.", "For light polarised in the direction in which the crystal conducts best, the ε₂ of the transitions between bands is already over 1 at 0.3 eV, the lowest energy that is looked at, so no onset is given. A clear window, in which it stays under 1 just above the plasmon, is looked for only where the plasmon lies under 5 eV.", "At 633 nm, by axis, ε is −3.1 + 23i at 6° from a, −1.4 + 20i nearly perpendicular to the ab plane and 0.61 + 15i along b. Depending on the polarisation, the reflectance runs from 49 to 59%, a contrast of 10 points.", "The absorption of a small sphere of it in water has no strong, clear peak between 0.5 and 5 eV, but rises to 55 μm² per μm³ by 5 eV. The sphere's plasmon needs ε₁ near −3.5 and a small ε₂.", "From 1.51 eV to 3.95 eV, ε₁ is negative for one polarisation and positive for another, and that is the widest of several such stretches. But to count as hyperbolic it has to be larger in size than ε₂ in both, and no such range is 0.05 eV wide. Within that stretch it comes nearest at 3.05 eV, where ε is −3.9 + 8.9i at 13° from a and 4.5 + 10i along b."]}, "run_times": {"this_property": ["r²SCAN single point with independent-particle optics (8 atoms, 480 k-points, 240-point k-mesh for the optics, 112 bands, k·p interpolation between the k-points): 2.3 min on 4 vCPUs (AMD EPYC)."]}}